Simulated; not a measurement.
{"material": "amorphous Ge₇Se₆₉Te₂₄", "family": "selector and phase-change alloys", "design": {"base": "Se", "second": "Ge", "second_percent": 7, "third": "Te", "third_percent": 24, "fourth": null, "fourth_percent": 0}, "nominal_atomic_percent": {"Ge": 7.0, "Se": 69.0, "Te": 24.0}, "method": "One cell of this glass, which learned potentials quenched from the melt and DFT then relaxed. One cell's values scatter about the glass's. The melts were cooled under a load, which was chosen to bring six trial glasses near their measured densities. So fast a quench leaves more disorder than a real glass has, and the composition may really crystallise or unmix. VASP then calculated the cells in r²SCAN+rVV10 at one k-point, without spin. A cell counts as relaxed if no force is over 0.15 eV/Å. A learned potential proposes how the ions follow a strain or a field, and directions in which it slides are pinned. That can leave one cell's modulus a fifth too high. The moduli are Voigt's averages, an upper bound. Neighbours are counted within 0.4 Å of the sum of their covalent radii but not across four-membered rings, and their means are over the atoms. The mean bond length averages each kind of bond's median. The formation energy is from the elements' crystals and molecules, whose runs had their own cutoff and k-meshes, with no correction. The electrons' responses are plain r²SCAN's. The spectrum is of independent electrons on a finer mesh, with the empty bands raised by HSE06's shift. Tauc's line is fitted where α is 100,000 to 400,000 per cm. The index is at 1550 nm, from that spectrum alone. The index leaves out the defects' absorption, below the Tauc gap or under 0.25 eV in r²SCAN. A nearly gapless cell's index can be a fifth from the others'.", "check_against_measurements": {"summary": "Against measurements on chalcogenide films and glasses, this method's mean error, and its root-mean-square error in a change, were: density 3% low and 4% (32 cases, and 1 with no value); Young's modulus 14% low and 20% (32 cases); index 7% high and 11% (18 cases); dielectric constant κ 4% high and 24% (8 cases, and 2 with no value); Tauc gap 22% low and 29% (27 cases). Over amorphous materials of all sorts, they were 1% high and 2% for 50 bond lengths, and 1% high and 13% for 53 coordination numbers. Between like materials the Tauc gap did no better than predicting no change. There were too few cases to judge dielectric constant κ. No formation energy or thermal conductivity was compared.", "properties": {"density": {"bar": "met", "least_change_taken_as_resolved": "10%"}, "Young's modulus": {"bar": "missed, with an error in a change of 20%, against a bar of 13% and 44% for predicting no change", "least_change_taken_as_resolved": "22%"}, "refractive index": {"bar": "missed, with an error in a change of 11%, against a bar of 3.5% and 22% for predicting no change", "least_change_taken_as_resolved": "13%"}, "mean bond length": {"bar": "missed, with an error in a change of 2.7% among films, against a bar of 2% and 22% for predicting no change", "least_change_taken_as_resolved": "4%"}, "mean coordination number": {"bar": "missed, with an error in a change of 13% (15% among films), against a bar of 10% and 69% for predicting no change", "least_change_taken_as_resolved": "17%"}}, "failed": {"Tauc gap, between like materials": "an error in a change of 29%, against a bar of 9% and 24% for predicting no change"}}, "atoms_in_the_cell": {"Ge": 7, "Se": 69, "Te": 24}, "density_g_per_cm3": 4.622, "youngs_modulus_gpa": 12.813, "mean_coordination": 2.16, "mean_bond_length_angstrom": 2.472, "formation_energy_ev_per_atom": 0.026, "bulk_modulus_gpa": 11.206, "shear_modulus_gpa": 4.893, "failures": [], "structure_from_the_learned_potential": {"cubic_cell_side_angstrom": 14.683, "positions_angstrom": {"Ge": [[3.521, 11.992, 0.951], [0.619, 11.83, 6.068], [1.751, 8.449, 5.654], [4.044, 5.962, 5.699], [9.913, 5.078, 9.138], [11.352, 7.842, 7.567], [10.111, 2.064, 2.49]], "Se": [[8.477, 6.793, 9.962], [0.324, 14.089, 12.406], [12.185, 8.441, 2.663], [5.088, 12.162, 10.884], [0.088, 1.419, 0.714], [11.523, 3.093, 0.88], [5.676, 8.806, 11.005], [0.8, 6.161, 1.434], [8.079, 7.881, 13.691], [13.87, 8.931, 1.165], [12.692, 4.935, 3.89], [5.496, 12.693, 4.806], [5.842, 12.463, 1.28], [14.615, 7.117, 6.457], [2.899, 7.196, 4.041], [12.798, 8.556, 5.809], [10.245, 12.266, 10.523], [2.619, 4.758, 7.235], [11.215, 2.014, 4.595], [10.214, 8.468, 1.212], [9.55, 14.52, 1.815], [0.939, 10.273, 4.351], [3.962, 3.592, 3.066], [5.211, 1.693, 7.976], [10.512, 10.192, 13.056], [11.563, 5.229, 1.859], [8.664, 3.905, 7.417], [2.17, 13.671, 6.035], [8.492, 10.808, 9.854], [2.083, 8.786, 11.052], [10.975, 1.744, 9.9], [6.083, 0.242, 4.339], [8.5, 10.433, 3.869], [2.137, 0.842, 1.696], [7.402, 3.073, 10.752], [7.564, 0.825, 6.108], [3.232, 8.863, 7.5], [6.684, 12.112, 9.135], [2.228, 4.464, 11.108], [8.126, 3.274, 3.0], [13.558, 14.027, 10.572], [7.8, 13.239, 12.861], [13.315, 13.127, 5.649], [11.507, 9.274, 9.422], [0.631, 10.625, 8.159], [12.213, 11.972, 3.948], [4.237, 12.826, 6.773], [4.061, 4.959, 1.159], [4.434, 3.714, 11.42], [2.078, 13.273, 2.363], [2.765, 11.753, 13.371], [13.089, 7.541, 12.509], [4.002, 0.279, 13.573], [10.64, 3.792, 11.03], [14.251, 3.433, 9.043], [11.951, 5.613, 8.045], [1.842, 12.218, 9.401], [0.165, 2.187, 5.364], [13.386, 11.244, 0.754], [5.553, 4.575, 4.54], [5.202, 7.64, 6.901], [8.725, 8.216, 2.991], [3.914, 7.328, 10.743], [0.626, 1.677, 13.07], [1.098, 5.204, 13.961], [0.458, 14.065, 8.776], [3.279, 9.812, 1.881], [9.028, 7.875, 6.925], [5.965, 4.205, 14.66]], "Te": [[7.892, 5.727, 12.231], [4.973, 0.087, 11.218], [13.558, 5.038, 12.699], [12.826, 11.262, 12.986], [8.037, 5.076, 1.184], [13.802, 8.411, 10.219], [8.886, 11.604, 14.463], [8.762, 0.925, 13.216], [13.271, 1.802, 7.415], [5.651, 3.858, 9.072], [11.395, 0.489, 12.869], [5.673, 0.322, 0.838], [2.553, 2.359, 6.334], [5.753, 9.103, 2.054], [10.452, 10.76, 5.456], [2.241, 9.208, 13.612], [8.937, 5.712, 5.569], [8.589, 0.856, 9.27], [0.42, 4.356, 3.238], [1.573, 2.181, 10.117], [10.491, 13.588, 8.339], [9.877, 14.648, 5.375], [5.637, 8.672, 13.734], [11.873, 14.221, 0.906]]}}, "structure_relaxed_by_dft": {"cubic_cell_side_angstrom": 14.798, "positions_angstrom": {"Ge": [[3.629, 11.962, 0.982], [0.74, 12.06, 6.223], [1.862, 8.666, 5.863], [3.951, 5.973, 5.807], [9.995, 5.174, 9.199], [11.532, 8.039, 7.812], [10.017, 1.895, 2.566]], "Se": [[8.619, 6.902, 10.162], [0.24, 14.11, 12.478], [13.245, 8.705, 2.768], [5.072, 12.387, 10.314], [14.725, 1.102, 0.821], [11.431, 2.891, 0.935], [6.107, 9.658, 12.16], [0.649, 6.222, 1.283], [8.409, 7.39, 14.166], [14.535, 9.38, 0.952], [12.332, 5.309, 3.646], [5.459, 12.9, 4.747], [5.904, 12.665, 1.223], [0.099, 7.807, 7.211], [2.622, 7.153, 4.224], [12.973, 8.854, 6.063], [10.312, 12.387, 10.609], [2.602, 4.869, 7.468], [11.26, 1.697, 4.602], [11.267, 8.458, 1.403], [9.365, 14.525, 1.784], [1.079, 10.462, 4.505], [3.701, 3.501, 3.229], [5.083, 1.644, 8.025], [10.34, 10.119, 13.242], [11.169, 5.148, 1.585], [8.653, 4.207, 7.448], [2.128, 13.969, 5.894], [8.632, 10.85, 9.871], [2.552, 8.879, 11.075], [10.968, 1.745, 9.824], [6.182, 0.281, 4.225], [9.014, 10.544, 3.588], [2.049, 0.654, 1.701], [7.316, 3.135, 10.695], [7.633, 0.772, 6.08], [3.557, 9.033, 7.538], [6.952, 12.142, 8.893], [2.085, 4.596, 11.077], [8.159, 3.199, 3.305], [13.526, 14.091, 10.728], [7.671, 13.2, 12.679], [13.468, 13.271, 5.898], [12.044, 9.365, 9.744], [1.039, 11.039, 8.391], [12.507, 12.2, 4.064], [4.21, 13.188, 6.701], [3.917, 4.711, 1.242], [4.31, 3.951, 11.357], [2.133, 13.2, 2.374], [3.032, 11.636, 13.494], [12.835, 7.173, 12.822], [3.893, 0.102, 13.483], [10.631, 3.743, 11.019], [14.136, 3.496, 9.321], [12.038, 5.76, 8.114], [1.993, 12.947, 9.424], [0.054, 2.436, 5.479], [13.624, 11.524, 0.527], [5.341, 4.459, 4.647], [5.345, 7.647, 6.757], [9.517, 8.317, 2.911], [4.942, 8.488, 10.569], [0.415, 1.559, 13.308], [1.022, 5.028, 14.074], [0.246, 14.476, 8.857], [3.548, 9.822, 2.094], [9.203, 8.19, 7.151], [5.831, 3.801, 0.131]], "Te": [[7.891, 5.548, 12.219], [4.801, 0.091, 11.044], [13.543, 4.746, 12.919], [12.559, 11.331, 13.04], [7.911, 4.77, 1.288], [13.978, 8.036, 10.677], [8.489, 11.516, 14.402], [8.561, 0.748, 13.209], [13.228, 2.064, 7.471], [5.55, 3.873, 9.01], [11.218, 0.499, 12.827], [5.591, 0.346, 0.586], [2.407, 2.477, 6.55], [5.928, 9.062, 1.739], [10.763, 10.806, 5.412], [2.573, 9.065, 13.572], [9.06, 6.074, 5.696], [8.648, 0.796, 9.136], [14.7, 4.582, 3.097], [1.372, 2.211, 10.328], [10.538, 13.632, 8.377], [9.874, 14.526, 5.374], [5.897, 7.805, 13.984], [11.62, 14.244, 0.732]]}}, "run_times": ["melt and quench on a learned NEP in LAMMPS, and an anneal on PET-MAD-S 1.6, 6 runs (100 atoms): 1,027 to 1,449 s each on 4 vCPUs (AMD EPYC).", "r²SCAN+rVV10 relaxation in VASP, 6 runs (100 atoms): 998 to 3,173 s each on 16 vCPUs (AMD EPYC, Intel Xeon).", "r²SCAN response to a field in VASP, 3 runs (100 atoms): 2,093 to 3,437 s each on 16 vCPUs (AMD EPYC, Intel Xeon).", "r²SCAN+rVV10 force constants in VASP, 3 runs (100 atoms): 523 to 1,073 s each on 16 vCPUs (AMD EPYC).", "r²SCAN+rVV10 elastic constants in VASP, 6 runs (100 atoms): 803 to 2,254 s each on 16 vCPUs (AMD EPYC, Intel Xeon).", "HSE06 levels in VASP, 4 runs (100 atoms): 139 to 1,224 s each on 16 vCPUs (AMD EPYC, Intel Xeon).", "r²SCAN optical spectrum in VASP, 4 runs (100 atoms): 715 to 924 s each on 16 vCPUs (AMD EPYC, Intel Xeon).", "r²SCAN response to a field in VASP, with no result: 195 s on 16 vCPUs (AMD EPYC)."]}